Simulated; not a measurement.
{"formula": "Na5Al(PO4)2F2", "space_group": "P-3", "property": "Bader charges", "method": {"name": "r²SCAN, with Bader's analysis of the density", "program": "our DFT code", "known_error": "In our tests on over 100 crystals, our DFT code's and VASP's mean charges of an element differed by 0.01 e in the median, and by about 0.3 e at most, in perchlorates, where our DFT code's match a calculation with all the electrons."}, "notes": ["A Bader charge is not an oxidation state: in a salt it's usually smaller, and in an alloy it also counts how the atoms share the space.", "Our own script averages the atoms' charges, and gives any maximum of the density on a bond between two like atoms of a non-metal or metalloid to those atoms.", "The remaining notes are on the crystal's structure and ground state.", "The gap in r²SCAN is typically 20 to 30% too narrow, by our tests."], "values": {"mean_charges_e": {"Na": 0.89, "Al": 2.63, "P": 3.88, "O": -1.63, "F": -0.9}, "mean_basin_volumes_Å3": {"Na": 8.3, "Al": 3.1, "P": 2.8, "O": 16.1, "F": 13.8}}, "structure": {"cell": {"a": 10.439, "c": 6.58}, "sites": [["Na", "1a", 0, 0, 0], ["Na", "1b", 0, 0, 0.5], ["Na", "2d", "1/3", "2/3", 0.0862], ["Na", "2d", "1/3", "2/3", 0.5249], ["Na", "3e", 0.5, 0, 0], ["Na", "6g", 0.1452, 0.3152, 0.2666], ["Al", "3f", 0.5, 0, 0.5], ["P", "6g", 0.1843, 0.3705, 0.75], ["O", "6g", 0.0787, 0.6498, 0.7018], ["O", "6g", 0.0975, 0.201, 0.7436], ["O", "6g", 0.1277, 0.4316, 0.5782], ["O", "6g", 0.1746, 0.4316, 0.9562], ["F", "6g", 0.1376, 0.6176, 0.3105]], "relaxed_in": "r²SCAN", "starting_structure": "a calculated one from the Materials Project"}, "ground_state": {"method": "r²SCAN", "program": "our DFT code", "energy_above_hull_meV_per_atom": 0, "magnetic_order": "none"}, "run_times": {"this_property": ["Our DFT code, r²SCAN single point with Bader charges (54 atoms, 72 k-points): 40 s on 16 vCPUs (AMD EPYC)."]}}